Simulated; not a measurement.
{"formula": "Ca3Rh4Ge4", "space_group": "Immm", "property": "plasma frequency and Fermi velocity", "method": {"name": "r²SCAN", "program": "The DFT code and BoltzTraP2 26.3.1", "known_error": "In our tests on 28 metals, its plasma frequencies missed the measured ones by 13% in the median and were mostly too high, most of all in the magnets Fe and FeSn, at 1.7 and 2.6 times the measured."}, "notes": ["BoltzTraP2 interpolated the bands from 507 irreducible k-points. The sums over the Fermi surface are at 300 K, without spin–orbit coupling. The plasma frequency is Drude's, unscreened. All electrons are taken to have one mean free path λ, which isn't calculated. Correlations that make electrons heavier are left out."], "values": {"plasma_frequency_eV": 3.49, "rms_fermi_velocity_1e5_m_per_s": 4.67, "resistivity_times_mean_free_path_1e-16_ohm_m2": 20.3, "lowest_plasma_frequency_eV": 2.62, "highest_plasma_frequency_eV": 4.51, "resistivity_times_mean_free_path_along_best_axis_1e-16_ohm_m2": 13.3, "resistivity_times_mean_free_path_along_worst_axis_1e-16_ohm_m2": 40.2}, "structure": {"cell": {"a": 4.075, "b": 4.215, "c": 24.969}, "sites": [["Ca", "2a", 0, 0, 0], ["Ca", "4j", 0.5, 0, 0.1452], ["Rh", "4i", 0, 0, 0.2489], ["Rh", "4j", 0.5, 0, 0.4002], ["Ge", "4i", 0, 0, 0.4501], ["Ge", "4j", 0.5, 0, 0.3022]], "relaxed_in": "r²SCAN", "starting_structure": "a calculated one from the Alexandria database"}, "ground_state": {"method": "r²SCAN", "program": "dft", "energy_above_hull_meV_per_atom": 54, "magnetic_order": "none"}, "notes_on_the_results": {"notes": ["The plasma frequency is 4.51 eV along a, 3.04 along b and 2.62 along c, with a root mean square of 3.49. On their own k-mesh, these sums have 0.41 states per eV and atom at the Fermi level.", "The resistivity times λ is 13.3 × 10⁻¹⁶ Ω m² along a, 20.9 along b and 40.2 along c, with a harmonic mean of 20.3.", "The remaining notes are on the crystal's structure and ground state.", "Another structure of this formula, one built by analogy with a form of Ca₃Ir₄Ge₄, in space group I-43m, lies 35 meV per atom below the crystal."]}, "run_times": {"this_property": ["r²SCAN single point with band energies, 5 runs (11 atoms, 200 k-points): from 20 s (bands at 82 k-points) to 32 s (bands at 320 k-points) on 16 vCPUs (Intel Xeon), summing to 2.3 min.", "BoltzTraP2, band interpolation and Boltzmann transport, 3 runs (11 atoms, 9 bands): from 5 s (82 irreducible k-points) to 6 s (507 irreducible k-points) on 4 vCPUs (AMD EPYC), summing to 16 s.", "Together these used 37 vCPU-minutes."]}}